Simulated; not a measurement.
{"formula": "C16H4N2S2F6", "space_group": "P-1", "property": "band gap", "method": {"name": "HSE06, without phonons or spin–orbit coupling, but for the values that name the coupling", "program": "dft", "known_error": ""}, "notes": ["Coordinates of k are in the reciprocal axes of the conventional cell."], "structure": {"cell": {"a": 3.689, "b": 6.011, "c": 15.706, "alpha": 91.57, "beta": 96.09, "gamma": 94.86}, "sites": [["C", "2i", 0.0582, 0.1108, 0.4932], ["C", "2i", 0.2207, 0.9684, 0.6341], ["C", "2i", 0.255, 0.7226, 0.757], ["C", "2i", 0.3248, 0.9467, 0.1377], ["C", "2i", 0.3494, 0.9304, 0.7227], ["C", "2i", 0.3668, 0.6838, 0.8411], ["C", "2i", 0.4235, 0.1528, 0.1065], ["C", "2i", 0.4401, 0.9107, 0.2224], ["H", "2i", 0.0919, 0.5945, 0.7167], ["H", "2i", 0.1638, 0.8179, 0.0975], ["N", "2i", 0.0305, 0.8096, 0.5845], ["S", "2i", 0.2966, 0.2273, 0.586], ["F", "2i", 0.2737, 0.4873, 0.875], ["F", "2i", 0.3173, 0.1987, 0.0252], ["F", "2i", 0.3401, 0.71, 0.2529]], "relaxed_in": "r²SCAN+rVV10", "starting_structure": "a measured one from the Crystallography Open Database"}, "values": {"band_gap_eV": 2.94, "gap_type": "indirect", "valence_top_at": "zone-boundary point k = (0, 0.5, −0.5)", "conduction_bottom_at": "zone-boundary point k = (−0.5, 0.5, 0.5)", "least_direct_gap_eV": 3.0, "least_direct_gap_at": "zone-boundary point k = (0, 0.5, −0.5)", "band_gap_with_spin_orbit_eV": 2.94}, "ground_state": {"method": "r²SCAN+rVV10", "program": "dft", "energy_above_hull_meV_per_atom": 302, "band_gap_eV": 2.34, "magnetic_order": "none"}, "notes_on_the_results": {"notes": ["Spin–orbit coupling doesn't change the gap in r²SCAN on this structure, and so is taken not to change HSE06's."]}, "run_times": {"this_property": ["HSE06 single point with band energies (30 atoms, 30 k-points, bands at 6 k-points): 18 s on 16 vCPUs (AMD EPYC).", "r²SCAN single point, 2 runs (30 atoms): 6 s (30 k-points) and 9 s (108 k-points) on 16 vCPUs (AMD EPYC).", "r²SCAN single point with band energies, 2 runs (30 atoms, 30 k-points): 8 s (bands at 104 k-points) and 8 s (bands at 45 k-points) on 16 vCPUs (AMD EPYC).", "r²SCAN+SOC single point with band energies (30 atoms, 30 k-points, with a search for the band edges over many further k-points): 45 s on 16 vCPUs (Intel Xeon).", "Together these used 25 vCPU-minutes.", "Of these, the runs added for a study of the band edges with spin–orbit coupling (methods run: r²SCAN, r²SCAN+SOC) used 20 vCPU-minutes.", "A calculation may also rest on runs that weren't added for it."]}}